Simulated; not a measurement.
{"formula": "CsDyMo2O8", "space_group": "P2/c", "property": "electronic permittivity and Born charges", "method": {"name": "HSE06 perturbation theory, with the ions held, on the structure from r²SCAN", "program": "our DFT code", "known_error": "In our tests of HSE06 on 19 crystals without moments, the electronic permittivity was typically 2% from the measured one, and at worst 35% too low, but no tested crystal had 4f in the core."}, "notes": ["The indices and the reflectance, at normal incidence, hold well below the gap and above the vibrations, and the polarisability is by Clausius and Mossotti's relation. A single permittivity is a mean over directions, and the single index and the reflectance follow from the mean electronic permittivity. The principal indices are listed lowest first, and the birefringence is their spread.", "Tensors have x along a and y in the plane of a and b, and a Born tensor is that of the atom at its site's listed position, with a row for each direction of the field. An element's sites are numbered in the structure's order.", "The structure's stability wasn't tested in HSE06.", "The remaining notes are on the crystal's structure and ground state.", "Dy is calculated as trivalent, with its 4f electrons held in the core, so their moment and levels are left out. Its PAW file is pslibrary's, regenerated with an added f projector that was set by agreement with VASP.", "The gap in r²SCAN is usually too narrow, but the 4f levels that are left out, above all Pr's and Tb's, can really lie inside a wide gap, and make the real one narrower still."], "values": {"electronic_permittivity": 3.32, "refractive_index": 1.82, "principal_refractive_indices": [1.794, 1.828, 1.847], "birefringence": 0.054, "reflectance_below_the_gap": 0.085, "electronic_polarisability_Å3_per_formula_unit": 20.2, "electronic_permittivity_tensor": [[3.22, 0, 0.01], [0, 3.34, 0], [0.01, 0, 3.41]], "born_charges_e": [{"site": "Cs", "mean": 1.49, "tensor": [[1.86, 0, 0.01], [0, 1.43, 0], [0.05, 0, 1.19]]}, {"site": "Dy", "mean": 4.19, "tensor": [[3.3, 0, -0.06], [0, 5.17, 0], [-0.03, 0, 4.09]]}, {"site": "Mo", "mean": 4.56, "tensor": [[4.21, -0.36, 0.03], [0.25, 4.25, 0.01], [0, -0.02, 5.23]]}, {"site": "O1", "mean": -1.54, "tensor": [[-2.68, -0.92, -0.11], [-0.91, -1.08, -0.02], [-0.12, -0.03, -0.86]]}, {"site": "O2", "mean": -1.9, "tensor": [[-1.17, 0.4, 0.36], [0.51, -1.95, -1.09], [0.5, -1.19, -2.6]]}, {"site": "O3", "mean": -1.88, "tensor": [[-1.0, 0.33, -0.25], [0.4, -1.93, 1.13], [-0.37, 1.22, -2.73]]}, {"site": "O4", "mean": -2.08, "tensor": [[-1.95, 1.03, -0.02], [1.28, -2.59, 0.07], [-0.02, 0.06, -1.69]]}]}, "structure": {"cell": {"a": 9.664, "b": 5.029, "c": 7.977, "beta": 93.07}, "sites": [["Cs", "2e", 0, 0.062, 0.25], ["Dy", "2f", 0.5, 0.9987, 0.25], ["Mo", "4g", 0.3066, 0.479, 0.4871], ["O", "4g", 0.1423, 0.3879, 0.9741], ["O", "4g", 0.3162, 0.2596, 0.3132], ["O", "4g", 0.3161, 0.2635, 0.6639], ["O", "4g", 0.4343, 0.2494, 0.9958]], "relaxed_in": "r²SCAN", "starting_structure": "a calculated one from the Materials Project"}, "ground_state": {"method": "r²SCAN", "program": "our DFT code", "energy_above_hull_meV_per_atom": 0, "magnetic_order_without_4f_moments": "none"}, "run_times": {"this_property": ["Our DFT code, HSE06 single point (24 atoms, 12 k-points): 83 s on 16 vCPUs (AMD EPYC).", "Our DFT code, HSE06 DFPT permittivity and Born charges with their ground state (24 atoms, 12 k-points): 9.3 min on 16 vCPUs (AMD EPYC).", "Together these used 2.8 vCPU-hours."]}}